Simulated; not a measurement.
{"title": "Ligand exchange on a hydrogen-ended face, on Si(110), with one H on each top Si atom: SiH₃(NiPr₂) binds at Si–H and loses NiPr₂ as HNiPr₂", "sort": "ligand exchange on a hydrogen-ended face", "process": "Steps of this sort occur in a precursor's half-cycle of atomic layer deposition. These molecules and this surface are one of many combinations that were calculated for comparison, and need not be a working process.", "equation": "Si–H* + SiH₃(NiPr₂) → Si–SiH₃* + HNiPr₂", "notation": "A star marks what is bound to the surface. NiPr₂ is diisopropylamido.", "surface": "Si(110), with one H on each top Si atom", "molecules": ["SiH₃(NiPr₂), (diisopropylamino)silane (DIPAS)", "HNiPr₂, diisopropylamine"], "series": [{"series": "on several surfaces: SiH₃(NiPr₂) binds at X–H and loses NiPr₂ as HNiPr₂", "what_changes": "the surface", "here": "Si(110), with one H on each top Si atom"}], "method": {"slab": "The slab was cut from the bulk crystal, with 5 atomic layers and an H-capped back. The lowest layer and its H are held. The cell has r²SCAN+rVV10's own lattice constants. For this record DFT relaxed all but the 24 held atoms of the slab's 84 (Si₆₀H₂₄), in a periodic cell of 11.53 by 10.87 Å at 90° (1.25 nm²) that is 27.5 Å high.", "dft": "Plane-wave PAW DFT in our DFT code, with a cutoff of 510 eV (around which the plane waves fade out), a 2×2 mesh of k-points shifted from Γ by 0.5 and 0.5 of a step, Gaussian smearing of 0.01 eV and a dipole correction. Each gas is one molecule in a box, at the same cutoff. Structures were converged on r²SCAN+rVV10's own forces, to 0.03 eV/Å unless a doubt says otherwise, by our optimiser, in which a learned potential only chooses the next point. Each energy is then a single point with a search for lower electronic states, magnetic ones included. The values in HSE06-D3(BJ), rev-vdW-DF2, RPBE and ωB97M-V are such single points on r²SCAN+rVV10's structures, and not those methods' own minima or saddles. RPBE has no dispersion term, so can put a state that dispersion binds, as it does a large adsorbed molecule, far too high.", "search": "Paths were searched with the potential PET-MAD (PET-MAD-S 1.6, learned from r²SCAN without spin), with D3(BJ) added. From 1 choice of reacting atoms it relaxed 222 poses with the bonds half made, tried to climb from 35 of them to saddles, and drove the bonds from 20 other starts, and found 17 paths, repeats included. A second learned potential made 137 further searches for saddles and relaxed 200 poses of the adsorbed gas. 6 of the lowest paths were then tried in DFT. The record gives one that runs downhill from the gas if there is one, and otherwise the lowest, preferring those without side reactions. Each saddle has a negative curvature in DFT, and was followed down on both sides. A lower path, or another reaction altogether, may exist. Any barrier between the gas and the path's start wasn't searched for in DFT.", "clusters": "A value “on a cluster” is the slab's in ωB97M-V, plus the named method's less ωB97M-V's on C6H27NSi5, which is cut from each structure around the reacting atoms, with H on its 7 cut bonds. A gas is its own cluster. Those runs are our DFT code's, all-electron and scalar-relativistic, with the functionals in x2c-TZVPPall with added diffuse functions, and with no counterpoise correction. CCSD(T) is on restricted Hartree–Fock orbitals, with a frozen core and frozen natural orbitals, in x2c-TZVPPall, and MP2 adds the step to x2c-QZVPPall with diffuse functions, without extrapolating. Whatever the cluster leaves out, such as most of a molecule's binding by dispersion, stays the hybrid's. As a test of the cut, the change from r²SCAN+rVV10 to ωB97M-V in the barrier differs by 0.02 eV between cluster and slab, or 2% of that value.", "zero_point_terms": "They are harmonic, from the vibrations of 16 atoms at and around the reacting bonds, with all the others held. Each is for r²SCAN+rVV10's own states, and needn't suit a method whose value is between others. None is given for a value whose free molecule isn't wholly among those atoms.", "warnings": "The optimiser's points go through the program's interface for dynamics, which can warn of a trajectory's energy whenever the search jumps to an unrelated structure. A real change of electronic state at a given structure shows against its single point, and is then listed as a doubt."}, "known_errors": ["This sort of step hasn't been checked against measurements. Where 17 of our saddles' energies from the gas were set against experiments, mostly for small molecules on silicon and metals, r²SCAN+rVV10 was off by 0.38 eV on average (70% of their mean size), and too low in 16. On the same structures the error was 0.30 eV (55%) in rev-vdW-DF2, 0.28 eV (51%) in RPBE.", "In 97 random steps of this kind, searched with one potential, a second search with twice the tries found a path more than 0.1 eV lower, or one with no barrier, in 16, where barriers averaged 0.9 eV. Three slower ones hadn't ended, and neither search can find a mechanism that wasn't among its routes.", "On our structures, mostly of non-metals, VASP's single points repeated 133 of r²SCAN+rVV10's barriers to 0.008 eV on average (1% of their mean size), and 159 reaction energies to 0.012 eV (1%). A finer k-mesh moved such values by under 0.01 eV on average (under 1%), and by 0.17 eV at most.", "Energies are electronic ones, extrapolated to no smearing, with no zero-point, thermal or entropy terms and no spin–orbit coupling. They hold for this slab and coverage, and the slab's size wasn't varied for this case."], "reacting_bonds": {"site_and_mechanism": "at a SiH bonded to three Si, with that group's own hydrogen", "bonds_to_form": ["H76–N92", "Si85–Si52"], "bonds_to_break": ["Si52–H76"], "bonds_free_to_break_or_stay": ["Si85–N92"]}, "outcome": "Two saddles were found on the path.", "values": [{"quantity": "barrier", "definition": "The energy of saddle 2 less that of the adsorbed complex. It's the path's largest rise from a minimum to a later saddle. The path itself starts 0.13 eV above the latter, and no barrier between those two was calculated.", "eV": {"r²SCAN+rVV10": 1.08, "CCSD(T) on a cluster": 1.24, "HSE06-D3(BJ)": 0.99, "rev-vdW-DF2": 1.06, "RPBE": 1.41, "ωB97M-V": 1.24}, "agreement": "The slab's 4 methods with dispersion span 0.25 eV, or 23% of r²SCAN+rVV10's value.", "zero_point_term_to_add_eV": {"r²SCAN+rVV10": 0.11}}, {"quantity": "saddle's energy from the gas", "definition": "The energy of saddle 2 less that of the reactants apart. It's negative where the saddle lies below the gas's level.", "eV": {"r²SCAN+rVV10": 0.64, "CCSD(T) on a cluster": 0.71, "HSE06-D3(BJ)": 0.44, "rev-vdW-DF2": 0.62, "RPBE": 1.7, "ωB97M-V": 0.69}, "agreement": "The slab's 4 methods with dispersion agree on the sign, and span 0.25 eV, or 39% of r²SCAN+rVV10's value. RPBE, without dispersion, has the same sign as r²SCAN+rVV10."}, {"quantity": "reverse barrier", "definition": "The energy of saddle 2 less that of the path's end. It's the largest such rise on the way back from the path's end.", "eV": {"r²SCAN+rVV10": 0.86, "CCSD(T) on a cluster": 1.0, "HSE06-D3(BJ)": 0.91, "rev-vdW-DF2": 0.88, "RPBE": 1.27, "ωB97M-V": 0.94}, "agreement": "The slab's 4 methods with dispersion span 0.08 eV, or 9% of r²SCAN+rVV10's value.", "zero_point_term_to_add_eV": {"r²SCAN+rVV10": 0.04}}, {"quantity": "largest rise", "definition": "Each method's own largest rise from one state to a later one, between the reactants and the products, among the states that it calculated. In r²SCAN+rVV10 it's from the adsorbed complex to saddle 2.", "eV": {"r²SCAN+rVV10": 1.08, "CCSD(T) on a cluster": 1.24, "HSE06-D3(BJ)": 0.99, "rev-vdW-DF2": 1.06, "RPBE": 1.7, "ωB97M-V": 1.25}, "agreement": "The slab's 4 methods with dispersion span 0.26 eV, or 24% of r²SCAN+rVV10's value.", "zero_point_term_to_add_eV": {"r²SCAN+rVV10": 0.11}}, {"quantity": "adsorption energy", "definition": "The energy of the adsorbed complex less that of the reactants apart. It's negative where the gas binds, before it reacts. Only places near the reacting sites were searched.", "eV": {"r²SCAN+rVV10": -0.44, "CCSD(T) on a cluster": -0.53, "HSE06-D3(BJ)": -0.54, "rev-vdW-DF2": -0.43, "RPBE": 0.29, "ωB97M-V": -0.56}, "agreement": "The slab's 4 methods with dispersion agree on the sign, and span 0.13 eV, or 30% of r²SCAN+rVV10's value. RPBE, without dispersion, has the opposite sign to r²SCAN+rVV10."}, {"quantity": "reaction energy", "definition": "The energy of the products apart less that of the reactants apart. It's negative where the step releases energy. The surface after was relaxed from this path's end, and may not be in its lowest form.", "eV": {"r²SCAN+rVV10": 0.07, "CCSD(T) on a cluster": 0.09, "HSE06-D3(BJ)": -0.11, "rev-vdW-DF2": 0.04, "RPBE": 0.06, "ωB97M-V": 0.13}, "agreement": "The slab's 4 methods with dispersion disagree on the sign, and span 0.24 eV. RPBE, without dispersion, has the same sign as r²SCAN+rVV10."}, {"quantity": "reaction energy before anything leaves", "definition": "The energy of the path's end less that of the reactants apart.", "eV": {"r²SCAN+rVV10": -0.21, "CCSD(T) on a cluster": -0.29, "HSE06-D3(BJ)": -0.47, "rev-vdW-DF2": -0.26, "RPBE": 0.43, "ωB97M-V": -0.26}, "agreement": "The slab's 4 methods with dispersion agree on the sign, and span 0.26 eV, or 124% of r²SCAN+rVV10's value. RPBE, without dispersion, has the opposite sign to r²SCAN+rVV10."}, {"quantity": "desorption energy of what leaves", "definition": "The energy of the products apart less that of the path's end. It includes the surface's relaxation afterwards, and no barrier to it was searched for.", "eV": {"r²SCAN+rVV10": 0.28, "CCSD(T) on a cluster": 0.38, "HSE06-D3(BJ)": 0.36, "rev-vdW-DF2": 0.3, "RPBE": -0.37, "ωB97M-V": 0.39}, "agreement": "The slab's 4 methods with dispersion agree on the sign, and span 0.11 eV, or 39% of r²SCAN+rVV10's value. RPBE, without dispersion, has the opposite sign to r²SCAN+rVV10."}], "rate_constants": {"about": "log₁₀ of rates in s⁻¹ over one saddle at one site, by harmonic transition-state theory. Each takes its method's energies, and r²SCAN+rVV10's quantum vibrations of the atoms that the zero-point terms cover, with those under 50 cm⁻¹ raised to that. The spread is that of the methods with dispersion. It isn't the whole error, since tunnelling, other paths, anharmonic motion and the other atoms' entropy are left out. None is given where a barrier is too low for the theory, or from a molecule that the method binds by under 3kT. They haven't been checked against measurements, and aren't rates of growth or etching.", "tables": [{"of": "From the adsorbed complex over saddle 2. The molecule can desorb instead, so this doesn't rank gases by how readily they react.", "rates": [{"celsius": 100, "log10_per_second": {"r²SCAN+rVV10": -4.0, "CCSD(T) on a cluster": -6.1, "HSE06-D3(BJ)": -2.7, "rev-vdW-DF2": -3.6, "RPBE": null, "ωB97M-V": -6.1}, "spread_in_decades": 3.4}, {"celsius": 200, "log10_per_second": {"r²SCAN+rVV10": -0.6, "CCSD(T) on a cluster": -2.2, "HSE06-D3(BJ)": 0.4, "rev-vdW-DF2": -0.3, "RPBE": null, "ωB97M-V": -2.3}, "spread_in_decades": 2.7}, {"celsius": 300, "log10_per_second": {"r²SCAN+rVV10": 1.6, "CCSD(T) on a cluster": 0.2, "HSE06-D3(BJ)": 2.5, "rev-vdW-DF2": 1.8, "RPBE": null, "ωB97M-V": 0.2}, "spread_in_decades": 2.3}, {"celsius": 400, "log10_per_second": {"r²SCAN+rVV10": 3.2, "CCSD(T) on a cluster": 2.0, "HSE06-D3(BJ)": 3.9, "rev-vdW-DF2": 3.3, "RPBE": null, "ωB97M-V": 2.0}, "spread_in_decades": 1.9}]}, {"of": "Backwards from the path's end over saddle 2. The molecule can desorb instead, so this doesn't rank gases by how readily they react.", "rates": [{"celsius": 100, "log10_per_second": {"r²SCAN+rVV10": -0.5, "CCSD(T) on a cluster": -2.4, "HSE06-D3(BJ)": -1.2, "rev-vdW-DF2": -0.8, "RPBE": null, "ωB97M-V": -1.7}, "spread_in_decades": 1.9}, {"celsius": 200, "log10_per_second": {"r²SCAN+rVV10": 2.0, "CCSD(T) on a cluster": 0.5, "HSE06-D3(BJ)": 1.5, "rev-vdW-DF2": 1.8, "RPBE": null, "ωB97M-V": 1.1}, "spread_in_decades": 1.5}, {"celsius": 300, "log10_per_second": {"r²SCAN+rVV10": 3.6, "CCSD(T) on a cluster": 2.4, "HSE06-D3(BJ)": 3.2, "rev-vdW-DF2": 3.4, "RPBE": null, "ωB97M-V": 2.9}, "spread_in_decades": 1.2}, {"celsius": 400, "log10_per_second": {"r²SCAN+rVV10": 4.7, "CCSD(T) on a cluster": 3.7, "HSE06-D3(BJ)": 4.4, "rev-vdW-DF2": 4.6, "RPBE": null, "ωB97M-V": 4.1}, "spread_in_decades": 1.0}]}]}, "notes": ["A separate search over sites and conformers found no product of this equation alone that lies more than 0.05 eV below this path's.", "HSE06-D3(BJ)'s values are less sure, since the program warned of saddle 1 and saddle 2 (dispersion reference change)."], "states": {"about": "All of these are r²SCAN+rVV10's, unless a key names another method. An atom's number is its place in the cell, and a bonded neighbour is any atom within about 1.3 times the sum of the covalent radii, which at a saddle can be a mere contact. Energies count from the surface before the step, with any arriving gas far away. An imaginary wavenumber is from DFT's curvature along a direction that the optimiser's model gave, so its size is a lower limit. Stiff vibrations are the harmonic ones above 1300 cm⁻¹, of the atoms around the reacting bonds alone. Bader's charges are left out where their basins were doubtful, and on a slab with covalent bonds between like atoms, where their signs can mislead. Löwdin's are on another scale, and are too positive by the electrons that their orbitals miss, as their mean shows. A slab's gap and edges are those of the whole thin slab at its k-points, surface states and underside included, so they aren't the material's own. Those points omit Γ, so they can overstate even the slab's gap, and serve only to compare states. Where a molecule has no bound empty level, its LUMO is a state of its box. The dipole is the whole cell's, and is positive where its positive end is on top.", "in_order": [{"state": "the surface before the step", "is": "a minimum", "lengths_Å": {"Si52–H76": 1.5}, "stiff_vibrations_per_cm": [2146, 2148, 2152], "bonded_neighbours_Å": {"Si52": "H76 1.50, Si59 2.34, Si57 2.34, Si47 2.35", "H76": "Si52 1.50"}, "loewdin_charges_e": {"Si52": 0.14, "H76": -0.05, "mean of all atoms": 0.04}, "gap_eV": {"r²SCAN+rVV10": 2.07, "HSE06-D3(BJ)": 2.5}, "band_edges_from_the_vacuum_eV": {"r²SCAN+rVV10": {"highest_filled": -5.3, "lowest_empty": -3.23}, "HSE06-D3(BJ)": {"highest_filled": -5.52, "lowest_empty": -3.02}}, "dipole_e_Å": 0.0}, {"state": "the arriving gas", "is": "a molecule of SiC₆H₁₇N", "lengths_Å": {"Si85–N92": 1.72}, "stiff_vibrations_per_cm": [1373, 1407, 2146, 2210, 2216, 3000, 3028], "bonded_neighbours_Å": {"Si85": "H87 1.48, H88 1.48, H86 1.49, N92 1.72", "N92": "C90 1.47, C93 1.47, Si85 1.72"}, "loewdin_charges_e": {"Si85": 0.83, "N92": -0.51, "mean of all atoms": 0.03}, "homo_lumo_gap_eV": {"r²SCAN+rVV10": 4.97, "HSE06-D3(BJ)": 5.33}}, {"state": "the adsorbed complex", "is": "a minimum off the path, the lowest that was found with the gas whole, which may lie at another site", "energy_eV": -0.44, "lengths_Å": {"Si85–N92": 1.71, "Si85–H76": 3.09, "Si85–Si52": 3.98}, "bonded_neighbours_Å": {"Si52": "H76 1.50, Si59 2.35, Si57 2.35, Si47 2.35", "H76": "Si52 1.50", "Si85": "H87 1.48, H88 1.49, H86 1.49, N92 1.71", "N92": "C93 1.47, C90 1.47, Si85 1.71"}, "loewdin_charges_e": {"Si52": 0.14, "H76": -0.06, "Si85": 0.81, "N92": -0.5, "mean of all atoms": 0.04}, "gap_eV": {"r²SCAN+rVV10": 2.06, "HSE06-D3(BJ)": 2.5}, "dipole_e_Å": 0.15}, {"state": "the path's start", "is": "a minimum", "energy_eV": -0.3, "lengths_Å": {"H76–N92": 2.98, "Si85–Si52": 4.22, "Si52–H76": 1.49, "Si85–N92": 1.73}}, {"state": "saddle 1", "is": "a saddle", "energy_eV": 0.59, "lengths_Å": {"H76–N92": 1.29, "Si85–Si52": 4.12, "Si52–H76": 1.94, "Si85–N92": 1.8}, "angles_deg": {"Si52–H76–N92": 172, "Si85–N92–H76": 102, "H76–Si52–Si85": 22, "N92–Si85–Si52": 48}, "imaginary_wavenumber_per_cm": 905, "bonded_neighbours_Å": {"Si52": "Si57 2.36, Si59 2.36, Si47 2.38", "H76": "N92 1.29", "Si85": "H87 1.47, H88 1.47, H86 1.48, N92 1.80", "N92": "H76 1.29, C93 1.51, C90 1.52, Si85 1.80"}, "loewdin_charges_e": {"Si52": -0.22, "H76": 0.16, "Si85": 0.8, "N92": -0.37, "mean of all atoms": 0.04}, "gap_eV": {"r²SCAN+rVV10": 2.0, "HSE06-D3(BJ)": 2.43}, "dipole_e_Å": 1.02}, {"state": "intermediate 1", "is": "a minimum", "energy_eV": 0.57, "lengths_Å": {"H76–N92": 1.11, "Si85–Si52": 3.92, "Si52–H76": 2.18, "Si85–N92": 1.83}}, {"state": "saddle 2", "is": "a saddle", "energy_eV": 0.64, "lengths_Å": {"H76–N92": 1.02, "Si85–Si52": 2.69, "Si52–H76": 2.6, "Si85–N92": 2.01}, "angles_deg": {"Si52–H76–N92": 119, "Si85–N92–H76": 101, "H76–Si52–Si85": 55, "N92–Si85–Si52": 85}, "imaginary_wavenumber_per_cm": 104, "bonded_neighbours_Å": {"Si52": "Si57 2.36, Si59 2.36, Si47 2.38, Si85 2.69", "H76": "N92 1.02", "Si85": "H88 1.48, H87 1.50, H86 1.51, N92 2.01, Si52 2.69", "N92": "H76 1.02, C93 1.51, C90 1.52, Si85 2.01"}, "loewdin_charges_e": {"Si52": -0.17, "H76": 0.31, "Si85": 0.58, "N92": -0.31, "mean of all atoms": 0.04}, "gap_eV": {"r²SCAN+rVV10": 1.96, "HSE06-D3(BJ)": 2.41}, "dipole_e_Å": 0.75}, {"state": "the path's end", "is": "a minimum", "energy_eV": -0.21, "lengths_Å": {"H76–N92": 1.01, "Si85–Si52": 2.35, "Si52–H76": 5.35, "Si85–N92": 4.56}, "bonded_neighbours_Å": {"Si52": "Si57 2.35, Si59 2.35, Si85 2.35, Si47 2.36", "H76": "N92 1.01", "Si85": "H87 1.48, H88 1.48, H86 1.49, Si52 2.35", "N92": "H76 1.01, C93 1.47, C90 1.47"}, "loewdin_charges_e": {"Si52": -0.01, "H76": 0.28, "Si85": 0.4, "N92": -0.42, "mean of all atoms": 0.04}, "gap_eV": {"r²SCAN+rVV10": 2.04, "HSE06-D3(BJ)": 2.48}, "dipole_e_Å": 0.05}, {"state": "the surface after the step", "is": "a minimum", "lengths_Å": {"Si85–Si52": 2.35}, "stiff_vibrations_per_cm": [2143, 2149, 2196, 2214, 2231], "bonded_neighbours_Å": {"Si52": "Si57 2.35, Si59 2.35, Si85 2.35, Si47 2.36", "Si85": "H87 1.48, H88 1.48, H86 1.49, Si52 2.35"}, "loewdin_charges_e": {"Si52": -0.01, "Si85": 0.4, "mean of all atoms": 0.04}, "gap_eV": {"r²SCAN+rVV10": 2.05, "HSE06-D3(BJ)": 2.48}, "band_edges_from_the_vacuum_eV": {"r²SCAN+rVV10": {"highest_filled": -5.31, "lowest_empty": -3.27}, "HSE06-D3(BJ)": {"highest_filled": -5.55, "lowest_empty": -3.06}}, "dipole_e_Å": -0.02}, {"state": "the leaving gas", "is": "a molecule of C₆H₁₅N", "lengths_Å": {"H76–N92": 1.02}, "stiff_vibrations_per_cm": [1307, 1338, 1347, 1493, 2902, 3012, 3470], "bonded_neighbours_Å": {"H76": "N92 1.02", "N92": "H76 1.02, C93 1.46, C90 1.46"}, "loewdin_charges_e": {"H76": 0.28, "N92": -0.43, "mean of all atoms": 0.03}, "homo_lumo_gap_eV": {"r²SCAN+rVV10": 5.03, "HSE06-D3(BJ)": 5.45}}]}, "structures": {"about": "Positions in Å of the reacting groups and the atoms that hold them, with the vacuum along +z. The slab is periodic in its plane, so two bonded atoms may be printed a cell apart. The minima and saddles are r²SCAN+rVV10's.", "the path's start": "Si47 9.61 8.16 12.96; Si52 9.60 9.51 14.87; Si57 7.69 10.86 14.87; Si59 11.53 10.85 14.89; H76 9.57 8.62 16.07; Si85 10.18 7.86 18.71; H86 10.76 7.31 19.97; H87 11.32 8.36 17.91; H88 9.53 6.74 17.98; C89 6.56 9.76 18.71; C90 7.54 8.60 18.79; C91 7.09 7.58 19.84; N92 8.95 9.05 18.95; C93 9.22 10.27 19.72; C94 8.99 10.12 21.22; C95 10.64 10.76 19.45; H96 5.57 9.37 18.44; H97 6.46 10.28 19.66; H98 6.85 10.48 17.94; H99 7.51 8.09 17.82; H100 7.05 8.03 20.84; H101 7.78 6.73 19.88; H102 6.10 7.20 19.60; H103 8.54 11.05 19.35; H104 9.61 9.31 21.62; H105 7.95 9.89 21.45; H106 9.26 11.04 21.74; H107 10.79 11.72 19.94; H108 11.39 10.07 19.85; H109 10.82 10.88 18.38", "saddle 1": "Si47 9.61 8.20 13.09; Si52 9.61 9.43 15.13; Si57 7.75 10.85 14.84; Si59 11.47 10.85 14.86; H76 9.58 8.89 17.00; Si85 10.40 7.15 18.47; H86 10.49 6.81 19.91; H87 11.74 7.38 17.93; H88 9.66 6.11 17.74; C89 7.16 9.75 18.39; C90 7.95 8.45 18.35; C91 7.53 7.53 19.49; N92 9.45 8.67 18.26; C93 10.00 9.90 18.93; C94 9.78 9.92 20.44; C95 11.48 10.05 18.62; H96 6.11 9.51 18.25; H97 7.26 10.28 19.34; H98 7.45 10.43 17.59; H99 7.71 7.95 17.40; H100 7.76 7.94 20.47; H101 7.98 6.54 19.42; H102 6.45 7.38 19.43; H103 9.47 10.73 18.47; H104 10.28 9.08 20.92; H105 8.73 9.91 20.72; H106 10.22 10.84 20.84; H107 11.79 11.07 18.87; H108 12.09 9.37 19.21; H109 11.70 9.89 17.56", "saddle 2": "Si47 9.61 8.19 13.08; Si52 9.61 9.44 15.10; Si57 7.72 10.83 14.83; Si59 11.50 10.83 14.87; H76 8.17 9.88 17.22; Si85 10.05 8.38 17.53; H86 10.35 8.26 19.01; H87 11.47 8.61 17.12; H88 9.53 7.04 17.21; C89 6.00 9.35 18.70; C90 7.25 8.54 18.41; C91 7.50 7.47 19.46; N92 8.43 9.44 18.10; C93 8.68 10.61 19.03; C94 8.88 10.24 20.49; C95 9.86 11.39 18.47; H96 5.13 8.69 18.67; H97 6.04 9.81 19.69; H98 5.84 10.14 17.96; H99 7.10 8.02 17.45; H100 7.59 7.88 20.46; H101 8.40 6.89 19.24; H102 6.65 6.79 19.45; H103 7.79 11.23 18.95; H104 9.69 9.51 20.61; H105 7.98 9.85 20.95; H106 9.16 11.15 21.03; H107 9.99 12.31 19.04; H108 10.79 10.82 18.55; H109 9.71 11.67 17.43", "the path's end": "Si47 9.60 8.15 13.02; Si52 9.60 9.54 14.93; Si57 7.68 10.89 14.86; Si59 11.52 10.88 14.87; H76 5.28 11.24 17.59; Si85 9.44 8.69 17.11; H86 9.89 9.81 17.98; H87 10.30 7.51 17.40; H88 8.03 8.37 17.45; C89 3.12 10.24 19.19; C90 4.32 9.67 18.43; C91 4.70 8.28 18.93; N92 5.48 10.58 18.33; C93 5.88 11.37 19.50; C94 6.44 10.49 20.61; C95 6.93 12.37 19.04; H96 2.26 9.57 19.10; H97 3.34 10.35 20.26; H98 2.83 11.22 18.80; H99 3.99 9.54 17.39; H100 4.93 8.27 19.99; H101 5.58 7.92 18.39; H102 3.88 7.59 18.76; H103 5.03 11.94 19.91; H104 7.22 9.83 20.22; H105 5.67 9.87 21.08; H106 6.88 11.12 21.39; H107 7.23 13.02 19.86; H108 7.81 11.84 18.67; H109 6.55 13.00 18.23"}, "run_times": ["search for the step's paths with the learned potential PET-MAD and D3(BJ) (109 atoms): 3,886 s on 16 vCPUs (Intel Xeon).", "first guesses at the step's saddles with the learned potential PET-MAD and D3(BJ) (109 atoms): 195 s on 16 vCPUs (Intel Xeon).", "searches for saddles and their ends with a learned potential, and not DFT, 3 runs (109 atoms): 14 to 116 s each on one shared H100.", "turning groups about their bonds, with no energies: 3 s on 4 vCPUs (Intel Xeon).", "relaxations with a learned potential, and not DFT, 2 runs (87 to 109 atoms): 21 to 22 s each on one shared H100.", "checks of the proposed structures with the learned potential PET-MAD and D3(BJ), 2 runs (109 atoms): 196 to 298 s each on 8 vCPUs (Intel Xeon).", "r²SCAN+rVV10 relaxation in our DFT code, with the learned potential PET-MAD choosing the steps, 8 runs (84 to 109 atoms): 37 to 152 s each on 16 vCPUs (AMD EPYC, Intel Xeon).", "r²SCAN+rVV10 single point in our DFT code, with a search for lower electronic states, 13 runs (84 to 109 atoms): 52 to 194 s each on 16 vCPUs (AMD EPYC, AMD EPYC 9755, Intel Xeon).", "r²SCAN+rVV10 relaxation of a molecule in our DFT code, with the learned potential PET-MAD choosing the steps, 3 runs (22 to 25 atoms): 37 to 40 s each on 8 vCPUs (AMD EPYC).", "r²SCAN+rVV10 single point of a molecule in our DFT code, with a search for lower electronic states, 3 runs (22 to 25 atoms): 29 to 79 s each on 8 vCPUs (AMD EPYC, AMD EPYC 9755).", "r²SCAN+rVV10 search for saddles and their ends in our DFT code, with the learned potential PET-MAD choosing the steps (109 atoms): 1,315 s on 16 vCPUs (AMD EPYC).", "search for the lowest product with the learned potential PET-MAD and D3(BJ) (109 atoms): 211 s on 16 vCPUs (AMD EPYC).", "rev-vdW-DF2 single point of a molecule in our DFT code, with a search for lower electronic states, 2 runs (22 to 25 atoms): 27 to 55 s each on 8 vCPUs (AMD EPYC, Intel Xeon).", "RPBE single point of a molecule in our DFT code, with a search for lower electronic states, 2 runs (22 to 25 atoms): 16 to 28 s each on 8 vCPUs (AMD EPYC, Intel Xeon).", "HSE06-D3(BJ) single point of a molecule in our DFT code, with a search for lower electronic states (25 atoms): 13 s on one H200.", "ωB97M-V single point of a molecule in our DFT code, with a search for lower electronic states (25 atoms): 14 s on one H200.", "HSE06-D3(BJ) single point of a molecule in our DFT code, with a search for lower electronic states (22 atoms): 9 s on one H100.", "ωB97M-V single point of a molecule in our DFT code, with a search for lower electronic states (22 atoms): 13 s on one H100.", "rev-vdW-DF2 single point in our DFT code, with a search for lower electronic states (84 atoms): 55 s on 16 vCPUs (AMD EPYC).", "RPBE single point in our DFT code, with a search for lower electronic states (84 atoms): 124 s on 16 vCPUs (AMD EPYC).", "HSE06-D3(BJ) single point in our DFT code, with a search for lower electronic states (84 atoms): 16 s on one H200.", "ωB97M-V single point in our DFT code, with a search for lower electronic states (84 atoms): 40 s on one H200.", "rev-vdW-DF2 single points on 5 structures in our DFT code, with a search for lower electronic states (109 atoms): 453 s on 16 vCPUs (AMD EPYC 9755).", "RPBE single points on 5 structures in our DFT code, with a search for lower electronic states (109 atoms): 232 s on 16 vCPUs (AMD EPYC).", "HSE06-D3(BJ) single points on 5 structures in our DFT code, with a search for lower electronic states (109 atoms): 75 s on one H100.", "ωB97M-V single points on 5 structures in our DFT code, with a search for lower electronic states (109 atoms): 204 s on one H100.", "r²SCAN+rVV10 force constants by finite differences in our DFT code, 6 runs (84 to 109 atoms): 220 to 1,097 s each on 16 vCPUs (AMD EPYC, Intel Xeon).", "r²SCAN+rVV10 force constants by finite differences in our DFT code, 2 runs (22 to 25 atoms): 260 to 372 s each on 8 vCPUs (AMD EPYC, AMD EPYC 9755).", "single points of a molecule or a capped cluster in HSE06-D3(BJ), ωB97M-V, r²SCAN+rVV10, in a triple-zeta basis, in our DFT code, 8 runs (14 to 39 atoms): 7 to 77 s each on 8 vCPUs (AMD EPYC, AMD EPYC 9755, Intel Xeon).", "CCSD(T) of a molecule or a capped cluster in a triple-zeta basis, with MP2 in a quadruple-zeta one, in our DFT code, 2 runs (14 to 17 atoms): 69 to 85 s each on 8 vCPUs (AMD EPYC, Intel Xeon).", "CCSD(T) of a molecule or a capped cluster in a triple-zeta basis, with MP2 in a quadruple-zeta one, in our DFT code, 2 runs (22 to 25 atoms): 124 to 194 s each on 16 vCPUs (AMD EPYC, Intel Xeon).", "CCSD(T) of a molecule or a capped cluster in a triple-zeta basis, with MP2 in a quadruple-zeta one, in our DFT code, 4 runs (39 atoms): 342 to 924 s each on 32 vCPUs (AMD EPYC, Intel Xeon)."]}